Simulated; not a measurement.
{"material": "amorphous SiO₂/largely crystalline HfO₂ with an oxide layer of 50% Al and 50% Ta", "family": "dipole layers between amorphous silica and largely crystalline hafnia", "design": {"dopant": "Ta", "codopant": "Al", "share": 50}, "added_cations_1e14_per_cm2": {"Al": 3.63, "Ta": 3.63}, "method": "Learned potentials made this structure. NEP89 quenched the two films, and PET-MAD relaxed them, and then, with every mass set to 25 u, melted the middle of the stack at 5000 K, held it at 3200 K for 4.5 ps, cooled it to 1400 K in 9 ps and then to 100 K, and relaxed it. r²SCAN at 500 eV (PAW, Γ point, dipole correction) then relaxed it for up to 12 steps, towards 0.12 eV/Å. Atoms tagged 0 stayed where the potentials put them, and those tagged 2 moved as one body. The undoped stacks' and crystalline oxides' values were calculated beforehand in the DFT code, with the same PAW files. A threshold shift is the vacuum step of a blank, which is the same stack with a layer of HfO₂, less this stack's.", "check_against_measurements": "This method missed its check: for six elements, differences between mean shifts were 0.32 V off, where 0.25 was allowed and predicting no change gives 0.44. That supports a large change's direction, and not its size. The other quantities are unchecked. Measured with Al alone, in other stacks: +40 mV for each 10¹⁴/cm² (Suarez-Segovia et al., IEEE Electron Device Letters), and +0.12 V for 0.56 nm of its oxide (Zheng et al., IEEE Transactions on Electron Devices, 2022).", "limits": "There is no silicon channel, gate metal or fixed charge, and the layer was put at the interface by hand. The potentials have no explicit long-range electrostatics. PET-MAD's energies favour large dipoles more than r²SCAN's do, so it probably exaggerates differences between layers. The slab's free faces can set its gap. The melt's height is fixed by an assumed volume for each oxide, which the added thickness mostly repeats.", "note": "This is one small glass. Its step scatters from glass to glass by 0.6 to 1.2 V, depending on the layer, so only the mean of many is a prediction. A state's shares are as the DFT code divides it among the atoms, and another division would give other shares.", "zero_of_the_shifts": "The blank only adds HfO₂ to HfO₂, which should shift nothing, yet its vacuum step lies 0.26 ± 0.05 V from that of the stack with no layer, for an unknown cause. So the zero of these shifts is unsure by about that much, and those from the blank were mostly more negative than the measured ones.", "threshold_shift_of_all_cells_V": {"mean": 0.101, "standard_error": 0.066, "cells": 125, "mean_from_the_stack_with_no_layer": 0.368}, "r2SCAN": {"vacuum_step_hafnia_less_silica_eV": -1.014, "slab_gap_eV": 3.858, "highest_filled_state_shares": {"O": 0.95, "Si": 0.0, "Hf": 0.04, "Ta": 0.0, "Al": 0.0}, "lowest_empty_state_shares": {"O": 0.37, "Si": 0.0, "Hf": 0.1, "Ta": 0.53, "Al": 0.0}, "threshold_shift_V": 0.015, "largest_force_left_eV_per_angstrom": 0.069, "dopants": {"Al": {"effective_coordination_number": 4.57, "oxygen_bond_angstrom": 1.808, "share_of_its_oxygens_on_Si": 0.37, "share_of_its_oxygens_on_Hf": 0.58}, "Ta": {"effective_coordination_number": 4.64, "oxygen_bond_angstrom": 1.922, "share_of_its_oxygens_on_Si": 0.16, "share_of_its_oxygens_on_Hf": 0.63}}, "Si_O_Si_bridges": 41, "oxygens_on_one_Si": 14, "O_O_bonds": 0}, "structure_from_the_learned_potentials": {"cell_angstrom": [10.5, 10.5, 29.0], "elements": "O O Si Si Si Si O Si O O O Si O O O O O O O O Si Si Si Si O O O O O O O Si O O O O O O Si O Si O O O Si Si Si Si O O Si Si Si O O O Si O O O O O O Si Si Si O O O O O O Hf O O O Hf O Hf O O Hf Hf O Hf O O O O Hf O Hf Hf O O O O O O O O O O O O O O O O Hf O O Hf Hf O Hf O O O O Hf Hf Hf O Hf Hf Hf Hf O O O O O O Hf O O O O Hf Hf O O Hf Ta O O O O Al O Al O O O O O Ta O O O Ta Ta O Al Al O O", "tags": "010000111110011101010010010000100010011011011011111011111011000100110000112111222221222122211122112221212111111212222112121212211211222112112121111111111111111111111111", "positions_angstrom": [[1.488, 1.186, 6.981], [3.522, 1.426, 9.897], [5.208, 3.607, 6.325], [2.001, 6.512, 8.546], [0.108, 1.765, 7.676], [2.524, 10.424, 6.755], [1.327, 1.331, 11.511], [6.242, 10.407, 14.16], [3.395, 3.029, 11.848], [6.859, 1.184, 13.406], [1.375, 3.78, 13.824], [10.142, 4.735, 7.976], [2.964, 9.984, 8.274], [9.777, 9.009, 10.551], [4.697, 9.649, 10.346], [7.437, 9.549, 14.888], [0.076, 7.246, 5.182], [8.906, 8.074, 13.085], [6.92, 10.474, 6.194], [5.508, 9.42, 13.059], [5.449, 0.636, 6.528], [6.545, 5.991, 6.467], [4.014, 4.495, 11.663], [3.738, 6.014, 6.19], [5.057, 3.62, 7.942], [6.86, 4.626, 10.185], [7.717, 6.801, 5.711], [5.443, 2.107, 5.848], [2.614, 6.814, 5.358], [1.752, 9.341, 5.824], [2.346, 7.218, 9.929], [5.653, 4.68, 9.005], [9.348, 0.839, 7.166], [1.266, 7.563, 7.55], [7.516, 9.268, 11.109], [9.539, 5.99, 7.155], [3.376, 6.123, 7.775], [0.896, 7.05, 12.153], [8.271, 5.468, 10.303], [9.103, 8.836, 6.297], [4.341, 9.527, 11.952], [0.216, 1.736, 9.25], [10.342, 3.314, 7.195], [9.226, 10.359, 13.153], [2.483, 3.819, 15.009], [9.23, 7.217, 6.111], [2.918, 1.56, 11.408], [8.904, 8.96, 14.623], [4.439, 4.83, 10.121], [9.174, 4.606, 9.26], [0.084, 2.135, 10.81], [4.172, 0.146, 9.153], [2.366, 7.126, 11.536], [8.162, 7.036, 9.75], [0.448, 3.687, 11.064], [9.011, 3.007, 13.773], [8.944, 9.293, 11.943], [7.96, 9.428, 8.391], [3.546, 0.39, 12.332], [9.135, 1.711, 11.332], [6.523, 4.466, 5.899], [3.907, 4.44, 5.762], [3.986, 0.092, 6.008], [8.307, 8.654, 9.777], [1.427, 7.761, 5.933], [8.323, 10.082, 6.964], [5.006, 4.733, 12.911], [2.735, 5.53, 11.922], [5.176, 6.732, 6.0], [1.083, 5.178, 8.586], [6.45, 5.825, 8.118], [5.37, 0.556, 8.147], [5.983, 4.408, 18.325], [5.653, 5.621, 20.105], [7.414, 4.238, 21.996], [4.132, 5.515, 18.043], [3.909, 1.738, 19.684], [9.177, 5.573, 20.142], [7.415, 8.019, 23.375], [0.42, 6.772, 21.793], [3.915, 4.244, 22.005], [5.665, 5.355, 22.279], [3.913, 8.022, 23.381], [0.638, 0.588, 18.101], [5.665, 0.11, 22.288], [0.415, 4.243, 22.005], [9.164, 1.473, 23.768], [5.544, 2.87, 19.637], [2.164, 1.478, 23.775], [3.914, 2.774, 23.399], [5.665, 1.475, 23.765], [0.197, 7.14, 19.661], [7.336, 1.628, 19.652], [10.03, 6.203, 17.937], [2.165, 9.17, 23.812], [2.165, 3.922, 23.818], [7.461, 5.696, 18.187], [1.473, 3.764, 16.296], [9.161, 3.918, 23.817], [0.418, 9.497, 21.995], [3.907, 1.525, 21.812], [5.628, 0.306, 20.199], [2.163, 6.728, 23.758], [5.531, 8.205, 19.997], [7.413, 1.52, 21.81], [3.911, 8.197, 17.828], [10.397, 1.698, 15.598], [7.216, 5.638, 14.133], [9.111, 8.194, 19.948], [7.46, 7.08, 19.659], [1.87, 6.064, 17.267], [3.903, 6.773, 21.795], [2.188, 9.629, 18.478], [0.417, 8.02, 23.38], [5.667, 9.166, 23.807], [2.165, 0.116, 22.293], [7.415, 9.493, 21.989], [3.55, 2.716, 17.778], [2.2, 8.131, 19.843], [3.913, 9.497, 21.995], [3.79, 1.226, 16.278], [0.415, 2.773, 23.4], [2.116, 4.218, 18.344], [9.166, 6.723, 23.747], [0.462, 1.781, 19.699], [9.165, 5.354, 22.279], [2.164, 5.36, 22.284], [3.873, 6.853, 19.687], [9.172, 0.909, 20.125], [5.668, 3.92, 23.818], [2.103, 7.734, 15.471], [2.272, 2.885, 19.942], [5.663, 6.726, 23.746], [0.416, 1.525, 21.812], [7.415, 2.771, 23.396], [2.2, 5.556, 20.006], [2.168, 0.357, 20.119], [9.164, 9.163, 23.805], [0.164, 3.57, 18.748], [0.242, 7.278, 16.384], [9.166, 0.11, 22.288], [0.617, 8.48, 17.897], [7.413, 6.767, 21.791], [0.518, 5.067, 12.42], [5.563, 5.19, 14.731], [5.84, 4.13, 16.242], [7.016, 8.329, 18.019], [3.395, 5.167, 15.133], [2.253, 10.49, 16.314], [9.089, 4.649, 18.37], [5.129, 6.87, 15.482], [8.711, 6.361, 13.728], [6.893, 0.453, 18.106], [3.417, 8.185, 12.121], [5.228, 0.267, 15.38], [8.956, 7.416, 15.308], [10.191, 9.432, 15.533], [10.108, 3.494, 15.206], [9.115, 4.134, 16.569], [7.858, 3.316, 18.776], [3.454, 2.564, 14.888], [3.412, 6.851, 16.406], [5.739, 9.512, 18.562], [10.144, 5.461, 14.256], [0.495, 0.292, 16.335], [8.492, 1.565, 12.944], [4.054, 0.211, 18.199], [8.948, 5.567, 11.832]]}, "structure_after_r2SCAN": {"cell_angstrom": [10.5, 10.5, 29.0], "elements": "O O Si Si Si Si O Si O O O Si O O O O O O O O Si Si Si Si O O O O O O O Si O O O O O O Si O Si O O O Si Si Si Si O O Si Si Si O O O Si O O O O O O Si Si Si O O O O O O Hf O O O Hf O Hf O O Hf Hf O Hf O O O O Hf O Hf Hf O O O O O O O O O O O O O O O O Hf O O Hf Hf O Hf O O O O Hf Hf Hf O Hf Hf Hf Hf O O O O O O Hf O O O O Hf Hf O O Hf Ta O O O O Al O Al O O O O O Ta O O O Ta Ta O Al Al O O", "tags": "010000111110011101010010010000100010011011011011111011111011000100110000112111222221222122211122112221212111111212222112121212211211222112112121111111111111111111111111", "positions_angstrom": [[1.488, 1.186, 6.981], [3.495, 1.416, 9.883], [5.208, 3.607, 6.325], [2.001, 6.512, 8.546], [0.108, 1.765, 7.676], [2.524, 10.424, 6.755], [1.261, 1.323, 11.512], [6.13, 10.397, 14.081], [3.28, 3.045, 11.766], [6.746, 1.184, 13.343], [1.193, 3.698, 13.632], [10.142, 4.735, 7.976], [2.964, 9.984, 8.274], [9.722, 8.983, 10.536], [4.658, 9.622, 10.328], [7.295, 9.547, 14.843], [0.076, 7.246, 5.182], [8.751, 8.039, 13.009], [6.92, 10.474, 6.194], [5.454, 9.376, 12.986], [5.449, 0.636, 6.528], [6.545, 5.991, 6.467], [3.91, 4.496, 11.566], [3.738, 6.014, 6.19], [5.057, 3.62, 7.942], [6.832, 4.594, 10.178], [7.717, 6.801, 5.711], [5.443, 2.107, 5.848], [2.614, 6.814, 5.358], [1.752, 9.341, 5.824], [2.33, 7.246, 9.912], [5.653, 4.68, 9.005], [9.348, 0.839, 7.166], [1.266, 7.563, 7.55], [7.441, 9.258, 11.039], [9.539, 5.99, 7.155], [3.376, 6.123, 7.775], [0.792, 7.052, 12.075], [8.221, 5.464, 10.26], [9.103, 8.836, 6.297], [4.264, 9.512, 11.918], [0.228, 1.701, 9.238], [10.342, 3.314, 7.195], [9.086, 10.36, 13.073], [2.306, 3.698, 14.806], [9.23, 7.217, 6.111], [2.85, 1.55, 11.375], [8.698, 8.859, 14.549], [4.396, 4.863, 10.061], [9.141, 4.613, 9.233], [0.022, 2.106, 10.781], [4.172, 0.146, 9.153], [2.28, 7.138, 11.514], [8.116, 7.021, 9.715], [0.346, 3.673, 10.992], [8.86, 3.078, 13.515], [8.851, 9.282, 11.896], [7.96, 9.428, 8.391], [3.492, 0.387, 12.3], [9.059, 1.655, 11.228], [6.523, 4.466, 5.899], [3.907, 4.44, 5.762], [3.986, 0.092, 6.008], [8.269, 8.634, 9.752], [1.427, 7.761, 5.933], [8.323, 10.082, 6.964], [4.945, 4.709, 12.764], [2.64, 5.531, 11.856], [5.176, 6.732, 6.0], [1.083, 5.178, 8.586], [6.45, 5.825, 8.118], [5.37, 0.556, 8.147], [5.726, 4.295, 18.124], [5.385, 5.513, 19.855], [7.133, 4.133, 21.724], [3.897, 5.437, 17.796], [3.635, 1.627, 19.436], [8.906, 5.461, 19.874], [7.134, 7.914, 23.103], [0.139, 6.667, 21.522], [3.634, 4.138, 21.734], [5.384, 5.249, 22.008], [3.632, 7.916, 23.109], [0.386, 0.471, 17.818], [5.384, 0.005, 22.016], [0.134, 4.137, 21.734], [8.884, 1.368, 23.496], [5.28, 2.745, 19.406], [1.883, 1.372, 23.503], [3.634, 2.668, 23.127], [5.384, 1.37, 23.494], [-0.046, 7.024, 19.394], [7.065, 1.512, 19.383], [9.824, 6.046, 17.688], [1.884, 9.065, 23.54], [1.884, 3.817, 23.547], [7.201, 5.591, 17.934], [1.269, 3.607, 16.076], [8.88, 3.813, 23.545], [0.137, 9.391, 21.724], [3.626, 1.419, 21.54], [5.365, 0.182, 19.931], [1.882, 6.622, 23.487], [5.27, 8.102, 19.74], [7.132, 1.415, 21.538], [3.668, 8.111, 17.57], [10.121, 1.581, 15.311], [7.129, 5.486, 14.046], [8.861, 8.076, 19.67], [7.205, 6.987, 19.391], [1.65, 5.934, 16.991], [3.622, 6.667, 21.523], [1.928, 9.509, 18.218], [0.136, 7.915, 23.108], [5.386, 9.061, 23.535], [1.884, 0.011, 22.021], [7.134, 9.388, 21.717], [3.306, 2.628, 17.546], [1.968, 8.037, 19.6], [3.632, 9.392, 21.724], [3.569, 1.134, 16.072], [0.134, 2.668, 23.128], [1.84, 4.103, 18.119], [8.885, 6.618, 23.476], [0.189, 1.649, 19.432], [8.884, 5.248, 22.008], [1.883, 5.255, 22.012], [3.621, 6.762, 19.431], [8.9, 0.788, 19.847], [5.387, 3.814, 23.546], [1.914, 7.602, 15.202], [2.001, 2.775, 19.7], [5.382, 6.62, 23.474], [0.136, 1.42, 21.541], [7.134, 2.666, 23.124], [1.917, 5.466, 19.735], [1.881, 0.25, 19.852], [8.882, 9.058, 23.533], [-0.104, 3.445, 18.505], [0.052, 7.117, 16.126], [8.885, 0.005, 22.017], [0.399, 8.32, 17.656], [7.132, 6.661, 21.52], [0.412, 5.067, 12.328], [5.449, 5.088, 14.593], [5.62, 3.958, 16.061], [6.755, 8.233, 17.759], [3.231, 5.026, 14.937], [2.037, 10.407, 16.035], [8.823, 4.544, 18.139], [4.96, 6.766, 15.289], [8.574, 6.297, 13.632], [6.6, 0.366, 17.829], [3.317, 8.194, 12.118], [5.065, 0.213, 15.257], [8.681, 7.325, 15.214], [10.051, 9.288, 15.338], [9.911, 3.409, 15.023], [8.868, 4.003, 16.352], [7.593, 3.211, 18.542], [3.238, 2.423, 14.645], [3.208, 6.726, 16.162], [5.465, 9.405, 18.295], [10.072, 5.49, 14.212], [0.294, 0.208, 16.055], [8.368, 1.547, 12.824], [3.772, 0.11, 17.965], [8.864, 5.566, 11.793]]}, "run_times": ["melt and quench of 2 cells with the learned potential PET-MAD, 64 runs (168 atoms): 2,241 to 5,120 s each on 4 vCPUs (AMD EPYC, Intel Xeon).", "r²SCAN relaxation, 128 runs (168 atoms): 85 to 1,260 s each on 16 vCPUs (AMD EPYC, Intel Xeon).", "HSE06 single point, 3 runs (168 atoms): 426 to 1,190 s each on 16 vCPUs (AMD EPYC, Intel Xeon)."]}